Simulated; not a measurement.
{"formula": "BaMoO3", "space_group": "P4/mmm", "property": "electric field gradients and quadrupole couplings", "method": {"name": "r²SCAN+U (U = 2.7 eV on Mo)", "program": "dft", "known_error": "In our tests on 74 crystals, none a known magnet or with a U, 83 quadrupole couplings lay typically 10% from the measured ones, but small ones can be far off, and in four salts with nearly degenerate d orbitals Fe's Mössbauer splittings were mostly 1.6 to 3 times too large."}, "notes": ["The gradients are for atoms at rest. Vzz is the tensor's principal value of largest size. A coupling is the size of eQVzz/h, for the isotope's tabulated quadrupole moment Q (Stone, IAEA, INDC(NDS)-0833, 2021). A site's number counts its element's sites in the structure's order.", "The gradients are those of the magnetic state, whose order, uneven filling of the orbitals or slight distortion can give a site a gradient or an asymmetry that the structure's symmetry forbids. Where it makes a site's atoms differ, the largest is given. An NQR line leaves out the hyperfine field of that order, which would split it.", "The remaining notes are on the crystal's structure and ground state.", "r²SCAN+U can choose the wrong magnetic order, or give one to a crystal that really has none.", "With a U, an order of the d orbitals can distort a crystal far more than it really does."], "caution": "Some of these results are doubtful; see the notes after them.", "values": {"sites": {"Ba": {"Vzz_1e21_V_per_m2": -3.45, "asymmetry": 0.0, "isotope": "137Ba", "quadrupole_coupling_size_MHz": 19.7, "highest_NQR_line_MHz": 9.85}, "Mo": {"Vzz_1e21_V_per_m2": 2.62, "asymmetry": 0.0, "isotope": "95Mo", "quadrupole_coupling_size_MHz": 1.39, "highest_NQR_line_MHz": 0.418}, "O1": {"Vzz_1e21_V_per_m2": 1.63, "asymmetry": 0.0, "Vzz_axis": "along c (towards a neighbouring Mo)", "isotope": "17O", "quadrupole_coupling_size_MHz": 1.01, "highest_NQR_line_MHz": 0.303}, "O2": {"Vzz_1e21_V_per_m2": 5.75, "asymmetry": 0.58, "Vzz_axis": "at right angles to c (towards a neighbouring Mo)", "isotope": "17O", "quadrupole_coupling_size_MHz": 3.56, "highest_NQR_line_MHz": 1.01}}}, "structure": {"cell": {"a": 4.133, "c": 3.968}, "sites": [["Ba", "1a", 0, 0, 0], ["Mo", "1d", 0.5, 0.5, 0.5], ["O", "1c", 0.5, 0.5, 0], ["O", "2e", 0, 0.5, 0.5]], "relaxed_in": "r²SCAN+U (U = 2.7 eV on Mo)", "starting_structure": "a calculated one from the Materials Project"}, "ground_state": {"method": "r²SCAN+U", "program": "dft", "energy_above_hull_meV_per_atom": 20, "magnetic_order": "antiferromagnetic"}, "notes_on_the_results": {"notes": ["By Löwdin's projections, O1's p orbital along the axis of Vzz holds 1.60 electrons, and the two across it 1.65 each on average; O2's p orbital along the axis of Vzz holds 1.57 electrons, and the two across it 1.71 each on average. These counts move charge from anions to cations, so they compare only between sites with like neighbours, and to about 0.03 electron. So small an imbalance says little about the gradient.", "At Ba and Mo, a coarser mesh of k-points may change the gradient by up to a quarter, or by 0.04 × 10²¹ V/m² where it is small.", "The remaining notes are on the crystal's structure and ground state.", "The crystal's relaxation began in space group Pm-3m with 5 atoms in the primitive cell, and didn't keep that symmetry.", "The crystal lies 20 meV per atom above another structure of this formula, one built by analogy with a form of SrMoO₃, in space group P4/mmm too but with its atoms arranged differently.", "Against the structure on which the magnetic orders were first compared, the lowest one's relaxation strains the crystal by up to 2.9%.", "The electrons with a U may settle in several states, and this is the lowest that a search found in this cell.", "The crystal comes out as a metal with its U, which suits insulators: a U favours moments, and an order of charges or orbitals that would open a gap can be missed."]}, "run_times": {"this_property": ["r²SCAN+U single point with electric field gradients, 2 runs (10 atoms, spin-polarised): 23 s (1,408 k-points) and 31 s (2,744 k-points) on 16 vCPUs.", "r²SCAN+U single point (10 atoms, 648 k-points, spin-polarised): 39 s on 4 vCPUs (AMD EPYC).", "Together these used 17 vCPU-minutes."]}}